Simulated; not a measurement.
{"formula": "RhIn5", "space_group": "Pmma", "property": "plasma frequency and Fermi velocity", "method": {"name": "r²SCAN", "program": "The DFT code and BoltzTraP2 26.3.1", "known_error": "In our tests on 28 metals, its plasma frequencies missed the measured ones by 13% in the median and were mostly too high, most of all in the magnets Fe and FeSn, at 1.7 and 2.6 times the measured."}, "notes": ["BoltzTraP2 interpolated the bands from 924 irreducible k-points. The sums over the Fermi surface are at 300 K, without spin–orbit coupling. The plasma frequency is Drude's, unscreened. All electrons are taken to have one mean free path λ, which isn't calculated. Correlations that make electrons heavier are left out."], "structure": {"cell": {"a": 8.877, "b": 4.16, "c": 7.367}, "sites": [["Rh", "2e", 0.25, 0, 0.1989], ["In", "2a", 0, 0, 0], ["In", "2e", 0.25, 0, 0.5699], ["In", "2f", 0.25, 0.5, 0.9117], ["In", "4j", 0.0594, 0.5, 0.3128]], "relaxed_in": "r²SCAN", "starting_structure": "a calculated one from the Alexandria database"}, "values": {"plasma_frequency_eV": 5.01, "rms_fermi_velocity_1e5_m_per_s": 8.03, "resistivity_times_mean_free_path_1e-16_ohm_m2": 16.6, "lowest_plasma_frequency_eV": 3.84, "highest_plasma_frequency_eV": 5.69, "resistivity_times_mean_free_path_along_best_axis_1e-16_ohm_m2": 13.0, "resistivity_times_mean_free_path_along_worst_axis_1e-16_ohm_m2": 27.8}, "ground_state": {"method": "r²SCAN", "program": "dft", "energy_above_hull_meV_per_atom": 15, "magnetic_order": "none"}, "notes_on_the_results": {"notes": ["The plasma frequency is 5.69 eV along b, 5.30 along c and 3.84 along a, with a root mean square of 5.01. On their own k-mesh, these sums have 0.34 states per eV and atom at the Fermi level.", "The resistivity times λ is 13.0 × 10⁻¹⁶ Ω m² along b, 14.7 along c and 27.8 along a, with a harmonic mean of 16.6.", "The remaining notes are on the crystal's structure and ground state.", "Another structure of this formula, one built by analogy with a form of RhGa₅, in space group I4/mcm, lies 8 meV per atom below the crystal."]}, "run_times": {"this_property": ["r²SCAN single point with band energies, 7 runs (12 atoms, 168 k-points): from 10 s (bands at 60 k-points) to 35 s (bands at 924 k-points) on 16 vCPUs (AMD EPYC), summing to 2.4 min.", "BoltzTraP2, band interpolation and Boltzmann transport, 4 runs (12 atoms): from 6 s (7 bands, 340 irreducible k-points) to 11 s (8 bands, 924 irreducible k-points) on 4 vCPUs (AMD EPYC), summing to 31 s.", "Together these used 40 vCPU-minutes."]}}